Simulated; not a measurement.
{"formula": "Ti2Ni3Cu3", "space_group": "R32", "property": "relaxed structure and formation energy", "method": {"name": "r²SCAN", "program": "dft", "known_error": "On alloys and other crystals with few anions or none in our tests, it missed measured formation enthalpies by 0.05 eV per atom and volumes by 1.5% on average. Its competing phases and elements may have used any of our builds. Put on one zero, their energies agreed within 0.13 meV per atom in nine of ten, but about one magnetic run in fifty ended in another state."}, "notes": ["A learned potential took the relaxation's first steps, and DFT finished it. No distortion of lower symmetry was looked for, except any that an order of spins or orbitals brings, so the crystal may be unstable against one.", "The hull is built from a list of measured and predicted phases of these elements, in the same method. Most of those were relaxed by a learned potential and then loosely by DFT, which in a few left the potential's cell as it was.", "In our tests the cohesive energies of 22 transition metals missed by 0.4 eV per atom on average, and a compound carries its elements' errors in proportion.", "The states at the Fermi level are averaged over about 0.1 eV.", "The formation energy is relative to ω-Ti (lower in r²SCAN than its usual form), ferromagnetic fcc Ni and fcc Cu.", "Our list of phases has no other structure of this formula, so none was compared."], "values": {"formation_energy_eV_per_atom": -0.257, "energy_above_hull_meV_per_atom": 34, "cohesive_energy_eV_per_atom": 4.63, "band_gap_eV": 0.0, "states_at_fermi_level_per_eV_per_atom": 0.47, "unenhanced_sommerfeld_coefficient_mJ_per_K2_per_mol_of_atoms": 1.11, "density_g_per_cm3": 7.88, "volume_Å3_per_atom": 12.18, "magnetic_order": "none", "dimensions_of_bonding": 3, "is_polar": false, "nearest_neighbours_Å": {"Ni–Cu": 2.34, "Ti–Ni": 2.52}, "neighbours": {"Ti": "6 Ni (3 at 2.52 and 3 at 2.61 Å), 6 Cu (3 at 2.58 and 3 at 2.67 Å) and 1 Ti at 3.33 Å", "Ni": "6 Cu (2 at 2.34, 2 at 2.61 and 2 at 2.91 Å), 2 Ni at 2.49 Å and 4 Ti (2 at 2.52 and 2 at 2.61 Å)", "Cu": "6 Ni (2 at 2.34, 2 at 2.61 and 2 at 2.91 Å), 4 Ti (2 at 2.58 and 2 at 2.67 Å) and 2 Cu at 2.60 Å"}, "lowest_mixture_of_other_formulas": [{"formula": "TiNiCu", "space_group": "I4mm", "share_of_atoms": 0.562, "formation_energy_eV_per_atom": -0.309, "structure_is_from": "the Materials Project"}, {"formula": "TiNi3", "space_group": "P6_3/mmc", "share_of_atoms": 0.25, "formation_energy_eV_per_atom": -0.465, "structure_is_from": "the Materials Project"}, {"formula": "Cu", "share_of_atoms": 0.188}], "energy_above_that_mixture_meV_per_atom": 34}, "structure": {"cell": {"a": 6.774, "c": 7.358}, "sites": [["Ti", "6c", 0, 0, 0.2265], ["Ni", "9d", 0.2959, 0, 0], ["Cu", "9e", 0.7409, 0, 0.5]], "relaxed_in": "r²SCAN", "before_relaxation": {"source": "a calculated one from the Alexandria database", "space_group": "R32", "cell": {"a": 6.845, "c": 7.441}, "sites": [["Ti", "6c", 0, 0, 0.2262], ["Ni", "9d", 0.2953, 0, 0], ["Cu", "9e", 0.7413, 0, 0.5]]}}, "notes_on_the_results": {"notes": ["The relaxed crystal is itself among the listed phases, one from Alexandria.", "No lower state came from starting with parallel or opposed spins."]}, "run_times": {"relaxation_and_ground_state": ["The learned potential PET-OMat, first guess at the structure, which DFT may not use (8 atoms): 8 s on 4 vCPUs (Intel Xeon).", "r²SCAN single point, 7 runs: from 6 s (8 atoms, 500 k-points, light settings) to 66 s (16 atoms, 216 k-points, spin-polarised, light settings) on 4 vCPUs, summing to 2.8 min.", "r²SCAN single point, 5 runs: from 5 s (8 atoms, 500 k-points, spin-polarised, light settings) to 41 s (16 atoms, 250 k-points, spin-polarised, light settings) on 16 vCPUs (AMD EPYC), summing to 1.8 min.", "r²SCAN relaxation (8 atoms, 500 k-points, 6 steps): 29 s on 4 vCPUs (Intel Xeon 6975P-C).", "r²SCAN single point with band energies (8 atoms, 540 k-points, bands at 248 k-points): 19 s on 4 vCPUs (AMD EPYC 9R45).", "Together these used 43 vCPU-minutes."]}}